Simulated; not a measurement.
{"formula": "ZnGa2TeS3", "space_group": "P1", "property": "surface energy and band edges", "of": {"face": "(1 0 -1)", "terminations": ["Te, with Ga at 0.85 Å beneath it as cut", "Zn, with S at 0.53 Å beneath it as cut"]}, "method": {"name": "r²SCAN on a slab", "program": "dft"}, "notes": ["The cut breaks 2.9 Ga–S (2.30 Å), 2.9 Zn–S (2.35 Å) and 2.9 Zn–Te (2.62 Å) bonds per nm², for the two new faces together.", "The slab's two sides differ, so its energy and stress are their means, and any pair of numbers is in the order of the terminations.", "The slab is bare and stoichiometric. A learned potential (PET-OMat) chose its cut.", "The values leave out spin–orbit coupling.", "The remaining notes are on the crystal's structure and ground state.", "The gap in r²SCAN is typically 20 to 30% too narrow, by our tests."], "caution": "Some of these results are doubtful; see the notes after them.", "structure": {"cell": {"a": 5.481, "b": 5.557, "c": 6.489, "alpha": 112.6, "beta": 112.85, "gamma": 92.03}, "sites": [["Zn", "1a", 0, 0, 0], ["Ga", "1a", 0.5234, 0.4839, 0.0059], ["Ga", "1a", 0.7853, 0.2654, 0.5238], ["Te", "1a", 0.3832, 0.8587, 0.2974], ["S", "1a", 0.1449, 0.1357, 0.7565], ["S", "1a", 0.6459, 0.6112, 0.7554], ["S", "1a", 0.8855, 0.3678, 0.2513]], "relaxed_in": "r²SCAN", "starting_structure": "a calculated one from the Open Quantum Materials Database", "slab": {"atoms": 35, "thickness_A": 24.2, "surface_cell": {"a": 5.56, "b": 6.67, "gamma": 113.8}}}, "values": {"mean_surface_energy_J_per_m2": null, "ionisation_energy_eV": null, "electron_affinity_eV": null}, "ground_state": {"method": "r²SCAN", "program": "dft", "energy_above_hull_meV_per_atom": 31, "magnetic_order": "none"}, "notes_on_the_results": {"notes": ["As cut, the slab has an electric field inside, from a polar cut or from charge that passes between its sides, and it wasn't relaxed. Another termination of this face needn't have one. Such a field tilts a slab's levels, and makes its energy depend on its thickness. So its figures are unreliable, and none is given as a value."], "on_the_method": {"known_error": "None applies, since it gives no value."}}, "run_times": {"this_property": ["The learned potential PET-OMat, first guess at the structure, which DFT may not use (7 atoms): 10 s on 4 vCPUs (AMD EPYC).", "The learned potential PET-OMat, screening and relaxations of candidate slabs, 6 runs (at most 128 atoms): from 46 s (1 face) to 4.4 min (14 faces) on 16 vCPUs, summing to 9.2 min.", "r²SCAN single point, 27 runs: from 11 s (42 atoms, 6 k-points, cell with vacuum) to 5.3 min (42 atoms, 81 k-points, cell with vacuum) on 16 vCPUs, summing to 39 min.", "r²SCAN single point, 6 runs: from 12 s (7 atoms, 60 k-points) to 25 s (14 atoms, 40 k-points) on 4 vCPUs (Intel Xeon), summing to 92 s.", "r²SCAN relaxation in a fixed cell, 2 runs (6 k-points, cell with vacuum, 6 steps): 47 s (42 atoms) and 89 s (56 atoms) on 16 vCPUs (Intel Xeon).", "r²SCAN single point with band energies (56 atoms, 8 k-points, bands at 22 k-points, cell with vacuum): 2.1 min on 16 vCPUs (Intel Xeon).", "r²SCAN single point with band energies, 2 runs (7 atoms, bands at 1 k-point): 11 s (48 k-points) and 13 s (64 k-points) on 4 vCPUs (Intel Xeon).", "HSE06 single point with band energies (7 atoms, 64 k-points, bands at 2 k-points): 24 s on 16 vCPUs (AMD EPYC).", "HSE06 single point (42 atoms, 6 k-points, cell with vacuum): 92 s on 16 vCPUs (AMD EPYC).", "Together these used 15 vCPU-hours.", "These runs were for 9 cuts of its faces together."]}}